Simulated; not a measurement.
{"formula": "RbHPo", "space_group": "Amm2", "property": "relaxed structure and formation energy", "method": {"name": "r²SCAN+rVV10", "program": "our DFT code", "known_error": "On compounds with a large volume per atom in our tests, it missed measured formation enthalpies by 0.06 eV per atom and volumes by 1.7% on average."}, "notes": ["A learned potential took the relaxation's first steps, and DFT finished it. No distortion of lower symmetry was looked for, except any that an order of spins or orbitals brings, so the crystal may be unstable against one.", "The values with spin–orbit coupling rest on a further run, with no atom moved. All the others leave it out. In our tests on six compounds, our DFT code and VASP differed by 0.01 eV per atom on average in the coupling's effect on the formation energy.", "The hull is built from a list of measured and predicted phases of these elements, in the same method. Most of those were relaxed by a learned potential and then loosely by DFT, which in a few left the potential's cell as it was.", "Without spin–orbit coupling, which lowers free atoms of Tl, Pb, Bi and Po, the cohesive energy is too high.", "The density takes Po's mass number as 209.", "The states at the Fermi level are averaged over about 0.1 eV.", "The formation energy leaves out zero-point energy, which matters with so much hydrogen.", "A label such as Rb1 counts that element's sites, in the structure's order.", "Rough estimates, from structures that learned potentials relaxed, put some other structures of this formula higher, and DFT didn't calculate them.", "Nearly all the compounds of Po from which the hull is built are copies of like elements' compounds, so a missing competing phase is likelier than usual.", "Polonium has no stable isotope, so this crystal is radioactive."], "values": {"formation_energy_eV_per_atom": -0.586, "energy_above_hull_meV_per_atom": 16, "cohesive_energy_eV_per_atom": 2.46, "band_gap_eV": 0.0, "states_at_fermi_level_per_eV_per_atom": 0.47, "unenhanced_sommerfeld_coefficient_mJ_per_K2_per_mol_of_atoms": 1.12, "density_g_per_cm3": 4.97, "volume_Å3_per_atom": 32.93, "magnetic_order": "none", "formation_energy_with_spin_orbit_eV_per_atom": -0.564, "band_gap_with_spin_orbit_eV": 0.0, "states_at_fermi_level_with_spin_orbit_per_eV_per_atom": 0.48, "dimensions_of_bonding": 3, "is_polar": true, "nearest_neighbours_Å": {"H–H": 0.75, "Rb–H": 3.07, "Po–Po": 3.23}, "neighbours": {"Rb1": "4 H (2 at 3.07 and 2 at 3.33 Å) and 6 Po at 3.79 Å", "Rb2": "4 H at 3.26 Å and 6 Po (2 at 3.79 and 4 at 3.80 Å)", "H": "1 H at 0.75 Å and 4 Rb (1 at 3.07, 2 at 3.26 and 1 at 3.33 Å)", "Po": "2 Po at 3.23 Å (180° apart) and 6 Rb (4 at 3.79 and 2 at 3.80 Å)"}, "lowest_mixture_of_other_formulas": [{"formula": "RbPo", "space_group": "Pbam", "share_of_atoms": 0.667, "formation_energy_eV_per_atom": -0.9, "structure_is_by_analogy": true}, {"formula": "H2", "space_group": "I4/mmm", "share_of_atoms": 0.333, "formation_energy_eV_per_atom": -0.004, "structure_is_from": "the Materials Project"}], "energy_above_that_mixture_meV_per_atom": 16}, "structure": {"cell": {"a": 6.46, "b": 6.028, "c": 10.148}, "sites": [["Rb", "2a", 0, 0, 0], ["Rb", "2b", 0.5, 0, 0.3244], ["H", "4d", 0, 0.0625, 0.3002], ["Po", "4c", 0.2498, 0, 0.6619]], "relaxed_in": "r²SCAN+rVV10", "before_relaxation": {"source": "a guess, made by putting other elements into another crystal's structure, with its cell estimated from like compounds, by learned potentials and a fit to DFT's volumes", "space_group": "Amm2", "cell": {"a": 6.494, "b": 6.055, "c": 10.375}, "sites": [["Rb", "2a", 0, 0, 0], ["Rb", "2b", 0.5, 0, 0.329], ["H", "4d", 0, 0.062, 0.3147], ["Po", "4c", 0.2464, 0, 0.6629]]}}, "notes_on_the_results": {"notes": ["The formation energy is relative to bcc Rb, H₂ molecules and simple cubic Po.", "The relaxed crystal is itself among the listed phases, one built by analogy with a form of RbHTe.", "No moments survive from a start with parallel spins."]}, "run_times": {"relaxation_and_ground_state": ["The learned potential PET-MAD, first guess at the structure, which DFT may not use (6 atoms): 16 s on 4 vCPUs (AMD EPYC).", "Our DFT code, r²SCAN+rVV10 single point, 3 runs (6 atoms): from 12 s (180 k-points, spin-polarised, light settings) to 27 s (48 k-points, spin-polarised) on 4 vCPUs, summing to 53 s.", "Our DFT code, r²SCAN+rVV10 relaxation, 2 runs (6 atoms): 65 s (480 k-points, 10 steps) and 90 s (180 k-points, 15 steps) on 16 vCPUs.", "Our DFT code, r²SCAN+rVV10 single point with band energies (6 atoms, 240 k-points, bands at 244 k-points): 14 s on 16 vCPUs (AMD EPYC).", "Our DFT code, r²SCAN+rVV10 single point with density of states (6 atoms, 90 k-points, 720-point k-mesh for the density of states): 38 s on 4 vCPUs (Intel Xeon).", "Our DFT code, r²SCAN+rVV10+SOC single point with density of states (6 atoms, 90 k-points, 720-point k-mesh for the density of states): 30 s on 16 vCPUs (AMD EPYC).", "Together these used 60 vCPU-minutes."]}}